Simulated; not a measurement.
{"formula": "C18H12FNO3", "space_group": "P-1", "property": "refractive index and optical absorption", "method": {"name": "r²SCAN+rVV10 by independent particles, moved to HSE06's gap, without excitons, local fields, phonons or spin–orbit coupling", "program": "dft", "known_error": "In our tests on three crystals of molecules or rare-gas atoms the refractive index was 6 to 9% too high, partly because their relaxed cells are denser than the measured ones."}, "notes": ["Local fields, which are strong in a molecule or a molecular ion, would lower the index most along its bonds, and can halve the birefringence, though they hardly changed a carbonate's.", "The onsets rest on HSE06's gap, which is too narrow in such crystals, and leave out excitons, which lower a real edge and so take back much of that error, or reverse it. In our two tests, that gap lay 0.3 and 0.4 eV above the measured edge of absorption.", "Coordinates of k are in the reciprocal axes of the conventional cell."], "caution": "Some of these results are doubtful; see the notes after them.", "values": {"refractive_index_at_long_wavelengths": 1.89, "electronic_permittivity": 3.57, "refractive_index_at_589_nm": 1.99, "refractive_index_at_589_nm_by_polarisation": {"nearly perpendicular to the bc plane": 1.78, "at 31° from c": 1.92, "at 33° from b": 2.24}, "birefringence_at_long_wavelengths": 0.357, "birefringence_at_589_nm": 0.467, "abbe_number": null, "onset_of_direct_absorption_at_1_per_μm_eV": 2.78, "onset_above_band_gap_eV": 0.82, "onset_of_direct_absorption_at_10_per_μm_eV": 3.37, "direct_absorption_at_589_nm_per_μm": 0.41, "efficiency_of_an_ideal_solar_cell_0.5_μm_thick_by_direct_absorption_percent": 8.1}, "structure": {"cell": {"a": 7.247, "b": 8.022, "c": 11.932, "alpha": 91.72, "beta": 107.45, "gamma": 105.52}, "sites": [["C", "2i", -0.0053, 0.3483, 0.1087], ["C", "2i", 0.1059, 0.7801, 0.9888], ["C", "2i", 0.1158, 0.5575, 0.8524], ["C", "2i", 0.2353, 0.8204, 0.636], ["C", "2i", 0.2338, 0.9573, 0.7099], ["C", "2i", 0.2424, 0.1195, 0.6707], ["C", "2i", 0.2468, 0.8451, 0.5232], ["C", "2i", 0.2566, 0.0076, 0.4836], ["C", "2i", 0.2542, 0.1456, 0.5577], ["C", "2i", 0.2611, 0.032, 0.3616], ["C", "2i", 0.2582, 0.3172, 0.5161], ["C", "2i", 0.2727, 0.2269, 0.1987], ["C", "2i", 0.2746, 0.204, 0.3231], ["C", "2i", 0.2738, 0.3381, 0.3953], ["C", "2i", 0.3135, 0.8225, 0.0415], ["C", "2i", 0.3235, 0.5964, 0.9068], ["C", "2i", 0.3117, 0.5246, 0.2491], ["C", "2i", 0.4192, 0.7311, 0.9979], ["H", "2i", 0.0193, 0.8448, 0.0252], ["H", "2i", 0.0426, 0.4557, 0.7782], ["H", "2i", 0.1719, 0.1105, 0.1402], ["H", "2i", 0.225, 0.6926, 0.6649], ["H", "2i", 0.2234, 0.9368, 0.7976], ["H", "2i", 0.2357, 0.2259, 0.726], ["H", "2i", 0.2461, 0.7378, 0.4656], ["H", "2i", 0.2664, 0.6408, 0.2261], ["H", "2i", 0.3905, 0.9208, 0.1174], ["H", "2i", 0.4109, 0.5239, 0.8782], ["H", "2i", 0.4228, 0.242, 0.1907], ["H", "2i", 0.4738, 0.548, 0.2668], ["O", "2i", 0.2491, 0.9091, 0.2926], ["O", "2i", 0.2503, 0.4395, 0.5763], ["O", "2i", 0.2805, 0.4974, 0.3651], ["N", "2i", 0.2053, 0.3797, 0.1621], ["F", "2i", 0.3768, 0.2262, 0.953]], "relaxed_in": "r²SCAN+rVV10", "starting_structure": "a measured one from the Crystallography Open Database"}, "ground_state": {"method": "r²SCAN+rVV10", "program": "dft", "energy_above_hull_meV_per_atom": 281, "magnetic_order": "none"}, "notes_on_the_results": {"notes": ["Every transition is moved up by 0.84 eV, which makes the least direct gap 2.02 eV, as in HSE06. The band gap in HSE06 is 1.96 eV, and without phonons nothing is absorbed between the two.", "The transition across r²SCAN+rVV10's least direct gap, at the zone-boundary point k = (0.5, 0, 0), is forbidden or nearly so: its Kane energy 2|p|²/m is under 0.01 eV. The first transition at that point whose mean Kane energy is 1 eV or more lies 2.91 eV higher.", "Direct absorption that is under 1 per μm, but can still matter in a thick piece, begins at the least direct gap of 2.02 eV.", "Some polarisation reaches 1 per μm at 2.32 eV, but from 2.37 to 2.76 eV none does, and only at 3.20 eV do they all. The first polarisation lies at 37° from c and the last at 12° from a, 87° apart. In between, the strongest absorption falls back to 0.11 per μm, at 2.59 eV.", "Up to 9 eV, the mean ε₂, smoothed by 0.1 eV, has 6 peaks, of which the lowest in energy and the most prominent are 0.54 at 2.9 eV, 3.0 at 4.0 eV, 3.3 at 5.1 eV and 3.9 at 5.9 eV.", "Light of 589 nm lies above the direct gap, so the index there is the real part of a complex one, which we haven't tested and which can change fast with the wavelength. The mean index rises by 0.0947 from 656 to 486 nm, for an Abbe number of 10.4, which doesn't count, since the crystal absorbs at or near those wavelengths.", "Sunlight (AM1.5G) offers 15.6 mA/cm² above the band gap of 1.96 eV, of which a film 500 nm thick on a mirror, with no reflection at its front, absorbs 5.4 by direct transitions. With only the radiative loss of a perfect absorber with that gap, a film's efficiency would be 8.1%.", "A weaker band lies below the main absorption, and the onset at 1 per μm may be either's.", "The remaining notes are on the crystal's structure and ground state.", "The crystal's relaxation moved far from the starting structure.", "Its volume ends 8% smaller than in the measured structure from which it began. The calculation leaves out thermal and zero-point expansion.", "In our tests on crystals of molecules, so narrow a gap in r²SCAN+rVV10 was typically 25 to 40% narrower than HSE06's, which may itself be too narrow."]}, "run_times": {"this_property": ["HSE06 single point with band energies (70 atoms, 18 k-points, bands at 6 k-points): 56 s on 32 vCPUs (Intel Xeon).", "r²SCAN+rVV10 single point with independent-particle optics (70 atoms, 32 k-points, 16-point k-mesh for the optics, 274 bands, k·p interpolation between the k-points): 63 s on 16 vCPUs (Intel Xeon).", "r²SCAN+rVV10 single point with independent-particle optics (70 atoms, 32 k-points, 1 k-point for the optics, 83 empty bands): 62 s on 16 vCPUs (Intel Xeon).", "Together these used 63 vCPU-minutes."]}}